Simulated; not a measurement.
{"property": "XPS core-level shifts at a defect", "host": "orthorhombic Si₂N₂O", "formula": "Si2N2O", "space_group": "Cmc2_1", "defect": "a vacancy of O next to a vacancy of O", "symbol": "v_O–v_O(0)", "charge": 0, "series": ["Core-level shifts of the host's atoms around native defects in orthorhombic Si₂N₂O"], "method": "Every value is calculated by DFT, and not measured, in the plane-wave PAW program VASP 6.6.1. The cell has 160 sites, on a lattice from r²SCAN in our DFT code, with one mean-value k-point, a cutoff of 410 eV and the PAW files N, O and Si_GW. The start is the lowest state of this charge in an earlier search of many sites, shapes and spins, in r²SCAN and HSE06. Its relaxation is in the meta-GGA r²SCAN, as a closed shell. That state's bonds, charges and core levels are used to choose at most three atoms, within 5.5 Å of the defect. On that structure, r²SCAN, the screened hybrid HSE06 and the GGA PBEsol give each one's binding energy as the difference of two total energies (ΔSCF), without and with a whole core hole. Its electron leaves the cell, the valence electrons relax, and the atoms and the other core electrons are held. The hole has no spin, and there is no spin–orbit coupling. Such an energy holds a constant of the PAW file, so only its shift is given, from a reference in the same supercell. Our own code aligns each cell with the perfect one by its far atoms' core levels, and takes out the potential of a charged defect's images, as Kumagai and Oba's point charges (Phys. Rev. B 89, 195205) in the crystal's calculated static permittivity. Bader charges are from critic2, with the smooth valence density summed in the whole density's basins, so they can differ from all-electron ones. The warm-ups start from neutral atoms' density, which in a charged cell draws a harmless warning from VASP's mixer (BRMIX).", "definitions": "A positive shift is to a higher binding energy. It's that between two peaks of one sample, with one Fermi level, in the limit of few defects. A defect that moves the Fermi level also moves all the peaks together, which isn't counted. A charged defect's own potential is counted, with no screening by free carriers or by a nearby defect of the other sign. The initial-state part is from the Kohn–Sham core level in the ground state, and the screening part is the rest, which is negative where the electrons screen the hole better than at the reference. The final state is the one that an SCF with a closed shell reached, and there are no satellites, widths or intensities. Few atoms lie beside a dilute defect, so a shift doesn't show that its peak could be seen. A small v is a vacancy.", "lab_check": "This method missed its lab check, whose mark was a mean miss of 25%. On 36 shifts of a host's atom with one or two known bonds changed, r²SCAN's mean miss was 0.63 eV, or 56% of the measured shifts' mean size (59% in HSE06 and 52% in PBEsol). Of the 34 that were measured at 0.3 eV or more, it gave 33 the right sign and 1 almost no shift, but it gave the smaller shift of Si–H in silicon the wrong sign. All are lines of O, C, Si, Ge or As, so no metal's line was checked, and none was measured at a lone defect in a bulk crystal. They are of the same bond at a surface, at an interface or in a film, where its strain, screening and charge differ. Our shift was too large in 13 of the 14 where our defect was charged (mostly O–H), and too small in 15 of the 22 where it was neutral. On 6 shifts between two forms of a guest, mostly in heavily doped or implanted samples, r²SCAN's mean miss was 2.55 eV (89%), with every sign right. Most of that miss is from two shifts in SiO₂ between forms of opposite charge, which it made about 2.5 times too large.", "known_error": "In our tests in r²SCAN, a cell about twice as large moved 35 shifts at 16 charged defects by a mean 0.02 eV (1.5% of their mean size) and at most 0.08, and 12 shifts at 6 neutral ones by a mean 0.04 eV (6%) and at most 0.15, at a deep defect in silicon. A cutoff of 600 eV with harder PAW files for the light elements moved 20 shifts by a mean 0.01 eV (0.7%). Like atoms' core levels in the perfect cells differ by up to 0.04 eV, and mostly by under 0.01, so a shift of under 0.1 eV means little. Searching 61 defects again, with three times the random moves, found a lower state at 7 of their 183 stable charges (4%).", "notes": ["Any electrons in the empty site are counted in its neighbours' Bader charges, and can be shared out unevenly among like atoms, so only their sum is reliable.", "In our tests on a few gas molecules, the frozen core of this PAW file for Si made Si 2p shifts about 10% larger than all-electron ΔSCF's in PySCF with bonds to F or Cl, and about 20% with bonds to O."], "lines": [{"line": "Si 2p", "atom": "Si1", "which": "the Si whose bonds the defect changes most, or one of several such, which is on or near a site of its own, 1.4 Å from the nearest part of the defect", "neighbours_in_r²SCAN": "3 N at 1.75 to 1.76 Å", "Bader_charge_in_r²SCAN_e": 2.29, "against": "the line of Si in the perfect crystal", "shift_eV": {"r²SCAN": -0.54, "HSE06": -0.48, "PBEsol": -0.45}, "agreement_between_methods": "The three methods agree on the sign. They span 0.09 eV, or 18% of their mean size.", "parts_in_r²SCAN_eV": {"initial_state": 0.03, "screening": -0.57}, "alignment_and_images_included_in_r²SCAN_eV": -0.04, "reference_sites_in_r²SCAN": [{"neighbours": "1 O at 1.63 Å and 3 N at 1.72 to 1.73 Å", "Bader_charge_e": 3.13}]}, {"line": "N 1s", "atom": "N9", "which": "of the N at and around the defect, the one with the largest initial-state shift, which is on or near a site of its own, 2.6 Å from the nearest part of the defect", "neighbours_in_r²SCAN": "3 Si at 1.74 to 1.76 Å", "Bader_charge_in_r²SCAN_e": -2.29, "against": "the line of N in the perfect crystal", "shift_eV": {"r²SCAN": -0.16, "HSE06": -0.16, "PBEsol": -0.15}, "agreement_between_methods": "The three methods agree on the sign. They span 0.01 eV, or 6% of their mean size.", "parts_in_r²SCAN_eV": {"initial_state": 0.18, "screening": -0.34}, "alignment_and_images_included_in_r²SCAN_eV": -0.04, "reference_sites_in_r²SCAN": [{"neighbours": "3 Si at 1.72 to 1.73 Å", "Bader_charge_e": -2.31}]}], "structure_in_r²SCAN": {"shape": "A 2-fold site of O is empty. A 2-fold site of O is empty. The two empty sites are 3.36 Å apart. Of the host's other atoms, these have drawn together: Si–Si from 3.14 to 2.58 Å and Si–Si from 3.14 to 2.58 Å.", "largest_force_eV_per_Å": 0.02, "triplet_above_the_closed_shell_at_this_structure_and_k_point_eV": 4.15, "nearest_and_most_shifted_atoms": {"columns": "atom, x, y and z (Å from the defect's middle), Bader charge (e), and initial-state shift (eV; N 1s and Si 2p) from its own site in the perfect crystal, or for one of the defect's own atoms from its reference", "rows": ["Si1 1.291 0.828 0.967 +2.29 +0.03", "Si2 -1.292 0.830 0.969 +2.30 +0.04", "Si3 -1.288 -0.821 -1.486 +2.29 +0.02", "Si4 1.292 -0.823 -1.488 +2.30 +0.03", "N5 -2.272 -2.059 -0.709 -2.30 +0.16", "N6 2.282 -2.056 -0.710 -2.30 +0.16", "N7 2.284 2.067 1.720 -2.30 +0.16", "N8 -2.287 2.069 1.725 -2.30 +0.17", "N9 1.760 0.690 -0.716 -2.29 +0.18", "N10 -1.761 0.691 -0.713 -2.29 +0.18", "N11 -1.831 -0.667 1.725 -2.30 +0.10", "N12 1.836 -0.667 1.724 -2.30 +0.11", "N13 -1.847 -0.691 -3.140 -2.30 +0.09", "N14 1.853 -0.697 -3.143 -2.30 +0.10", "Si15 -1.558 -0.831 3.416 +3.12 -0.04", "Si16 1.559 -0.835 3.416 +3.12 -0.04", "Si17 2.784 -1.881 0.938 +3.12 +0.14", "Si18 -2.813 1.876 -1.441 +3.12 +0.15"]}, "primitive_cell_Å": ["0.0000 0.0000 4.8559", "4.4423 2.7505 0.0000", "-4.4423 2.7505 0.0000"], "supercell_matrix": [[-2, 2, 1], [-2, -2, -1], [0, -2, 1]], "nearest_image_Å": 13.5}, "run_times": ["r²SCAN relaxation in VASP, with core levels and a triplet's single point (158 atoms): 736 s on 16 vCPUs (Intel Xeon).", "r²SCAN relaxation of the perfect cell in VASP, with core levels (160 atoms): 292 s on 16 vCPUs (AMD EPYC).", "r²SCAN single point in VASP, and its Bader charges in critic2, 2 runs (158 to 160 atoms): 344 to 393 s each on 16 vCPUs (AMD EPYC).", "r²SCAN single points without a core hole and with each, in VASP, from a semilocal warm-up, 3 runs (158 to 160 atoms): 541 to 825 s each on 16 vCPUs (AMD EPYC, Intel Xeon).", "HSE06 single point without a core hole, in VASP, from a semilocal warm-up, 2 runs (158 to 160 atoms): 838 to 894 s each on 16 vCPUs (AMD EPYC).", "HSE06 single point with a core hole, in VASP, from a semilocal warm-up, 4 runs (158 to 160 atoms): 591 to 995 s each on 16 vCPUs (AMD EPYC, Intel Xeon).", "PBEsol single points without a core hole and with each, in VASP, from a semilocal warm-up, 3 runs (158 to 160 atoms): 149 to 286 s each on 16 vCPUs (AMD EPYC).", "PBEsol single point without a core hole, in VASP, from a semilocal warm-up (160 atoms): 70 s on 16 vCPUs (AMD EPYC)."]}